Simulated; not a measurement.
{"formula": "Bi2InO4F", "space_group": "C2/m", "property": "large polarons", "method": {"name": "r²SCAN, by Fröhlich's model and Feynman's solution of it, from the band masses, the Born charges and the vibrations at Γ", "program": "dft", "known_error": "In our tests on six simple semiconductors and halides, the electrons' coupling lay within 20% of the value that follows from measurements in five (listed by Devreese, arXiv:cond-mat/0004497) and was half of it in CuCl (whose measured phonon we took from memory), and holes, edges of d or f bands and compounds of Pb, Bi or Po weren't tested."}, "notes": ["Spin–orbit coupling is left out. Where an edge is made of the levels of Bi or In, other than s levels, it can change that carrier's mass severalfold, and the other values change with the mass.", "Masses are in electron masses, at the polar phonons' energy from each band edge, and α is the Fröhlich coupling. The model leaves out short-range forces, which can trap a carrier whatever its α.", "Here k is in the reciprocal vectors of the cell that is given.", "The remaining notes are on the crystal's structure and ground state.", "With spin–orbit coupling a gap in r²SCAN is usually too narrow, so it needn't be nearer the real one than the gap without."], "values": {"electron_frohlich_coupling": 1.9, "electron_polaron_binding_meV": 102, "electron_polaron_mass_m_e": 0.76, "hole_frohlich_coupling": 3.36, "hole_polaron_binding_meV": 183, "hole_polaron_mass_m_e": 3.8, "mean_longitudinal_polar_phonon_meV": 52}, "structure": {"cell": {"a": 10.642, "b": 3.423, "c": 6.812, "beta": 114.89}, "sites": [["Bi", "4i", 0.1958, 0, 0.7023], ["In", "2a", 0, 0, 0], ["O", "4i", 0.1746, 0, 0.3223], ["O", "4i", 0.377, 0, 0.034], ["F", "2d", 0, 0.5, 0.5]], "relaxed_in": "r²SCAN", "starting_structure": "a calculated one, made by putting other elements into a structure from the Materials Project or the Crystallography Open Database and relaxing it with the learned potential PET-OMat"}, "ground_state": {"method": "r²SCAN", "program": "dft", "energy_above_hull_meV_per_atom": 51, "magnetic_order": "none"}, "notes_on_the_results": {"notes": ["ε∞ is 5.36 and ε₀ is 37.1, and 1/ε∞ − 1/ε₀, as a mean over directions, is 0.159. The longitudinal polar modes that screen most lie between 27 and 67 meV.", "Electrons, at a point near k = (0.64, 0, −0.52): the conductivity mass is 0.51, and α uses ⟨√m⟩² = 0.52. Summed over the polar modes, α is 1.90, and with a mean phonon of 52 meV the length √(ħ/2mω) is 11.8 Å. The polaron is bound by 102 meV, and its mass is 0.76.", "Holes, at a point near k = (0.63, 0, −0.39): the conductivity mass is 1.7, and α uses ⟨√m⟩² = 1.6. Summed over the polar modes, α is 3.36, and with a mean phonon of 52 meV the length √(ħ/2mω) is 6.7 Å. The polaron is bound by 183 meV, and its mass is 3.8. With the band's anisotropy, the coupling adds to the polaron's mass, to first order, as α = 3.78 would in a round band. By direction and band, the masses run from about 0.98 to 5.4 or more, so one mass stands for them only roughly. The band is no ellipsoid, and by a rough estimate its warping could change the polaron's mass by a tenth to a fifth.", "Each band within 0.12 eV of an edge is calculated out to 0.4 Å⁻¹ from it, and interpolated smoothly between the calculated directions. The conductivity mass is from the carriers' mean squared speed in those bands, by Boltzmann's weights. Their kT is set to two fifths of the phonons' energy, so that a parabolic band's current would be carried at that energy.", "For the coupling and the range of masses, a band is taken as a parabola in each direction, which understates α and the polaron's mass where it flattens further out. Where it doesn't reach the phonons' energy, the parabola is fitted where it comes nearest to that, and is rough. In the coupling, a split-off band counts by its Boltzmann factor at 300 K, or is left out if it's over 0.04 eV away and flat in some direction. A polaron's mass is the conductivity mass times the factor that Feynman's whole solution gives for the ellipsoid that best fits its band.", "The remaining notes are on the crystal's structure and ground state.", "Without spin–orbit coupling, a wide gap in r²SCAN of an oxide of Bi is typically within about 10% of the measured edge of absorption."]}, "run_times": {"this_property": ["r²SCAN DFPT Γ-point phonons, permittivity and Born charges with their ground state (8 atoms, 144 k-points, further k-points of its own for the field's response): 41 s on 16 vCPUs (Intel Xeon).", "r²SCAN single point with band energies, 3 runs (8 atoms, 108 k-points): from 7 s (bands at 1 k-point) to 14 s (bands at 197 k-points) on 4 vCPUs (Intel Xeon), summing to 34 s.", "r²SCAN single point with band energies (8 atoms, 108 k-points, bands at 197 k-points): 56 s on 4 vCPUs (Intel Xeon).", "Together these used 17 vCPU-minutes."]}}